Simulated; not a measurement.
{"formula": "MgRhAu", "space_group": "Cm", "property": "relaxed structure and formation energy", "method": {"name": "r²SCAN", "program": "our DFT code", "known_error": "On alloys and other crystals with few anions or none in our tests, it missed measured formation enthalpies by 0.05 eV per atom and volumes by 1.5% on average. Its competing phases and elements may have used any of our builds. Put on one zero, their energies agreed within 0.13 meV per atom in nine of ten, but about one magnetic run in fifty ended in another state."}, "notes": ["A learned potential took the relaxation's first steps, and DFT finished it. No distortion of lower symmetry was looked for, except any that an order of spins or orbitals brings, so the crystal may be unstable against one.", "The values with spin–orbit coupling rest on a further run, with no atom moved. All the others leave it out. In our tests on six compounds, our DFT code and VASP differed by 0.01 eV per atom on average in the coupling's effect on the formation energy.", "The hull is built from a list of measured and predicted phases of these elements, in the same method. Most of those were relaxed by a learned potential and then loosely by DFT, which in a few left the potential's cell as it was.", "In our tests the cohesive energies of 22 transition metals missed by 0.4 eV per atom on average, and a compound carries its elements' errors in proportion.", "The states at the Fermi level are averaged over about 0.1 eV.", "A label such as Mg1 counts that element's sites, in the structure's order.", "The formation energy is relative to hcp Mg, fcc Rh and fcc Au.", "Our list of phases has no other structure of this formula, so none was compared."], "structure": {"cell": {"a": 8.65, "b": 4.053, "c": 5.57, "beta": 104.31}, "sites": [["Mg", "2a", 0, 0, 0], ["Mg", "2a", 0.3176, 0, 0.6465], ["Rh", "2a", 0.328, 0, 0.1388], ["Rh", "2a", 0.6616, 0, 0.8233], ["Au", "2a", 0.6587, 0, 0.3141], ["Au", "2a", 0.9896, 0, 0.5005]], "relaxed_in": "r²SCAN", "before_relaxation": {"source": "a calculated one from the Open Quantum Materials Database", "space_group": "Cm", "cell": {"a": 8.736, "b": 4.09, "c": 5.613, "beta": 104.62}, "sites": [["Mg", "2a", 0, 0, 0], ["Mg", "2a", 0.3184, 0, 0.6451], ["Rh", "2a", 0.3277, 0, 0.1374], ["Rh", "2a", 0.6628, 0, 0.8234], ["Au", "2a", 0.6589, 0, 0.3147], ["Au", "2a", 0.9898, 0, 0.5007]]}}, "values": {"formation_energy_eV_per_atom": -0.36, "energy_above_hull_meV_per_atom": 76, "cohesive_energy_eV_per_atom": 3.88, "band_gap_eV": 0.0, "states_at_fermi_level_per_eV_per_atom": 0.54, "unenhanced_sommerfeld_coefficient_mJ_per_K2_per_mol_of_atoms": 1.27, "density_g_per_cm3": 11.38, "volume_Å3_per_atom": 15.77, "magnetic_order": "none", "formation_energy_with_spin_orbit_eV_per_atom": -0.372, "band_gap_with_spin_orbit_eV": 0.0, "states_at_fermi_level_with_spin_orbit_per_eV_per_atom": 0.55, "dimensions_of_bonding": 3, "is_polar": true, "nearest_neighbours_Å": {"Mg–Rh": 2.72, "Rh–Au": 2.74, "Mg–Au": 2.75}, "neighbours": {"Mg1": "6 Rh at 2.74 to 2.85 Å, 4 Au (1 at 2.76, 2 at 2.80 and 1 at 2.81 Å) and 2 Mg at 2.99 Å [cuboctahedron]", "Mg2": "5 Rh at 2.72 to 2.89 Å, 5 Au (3 at 2.75 and 2 at 2.86 Å) and 2 Mg at 2.99 Å [cuboctahedron]", "Rh1": "5 Mg at 2.72 to 2.85 Å, 5 Au (1 at 2.78, 2 at 2.81 and 2 at 2.95 Å) and 2 Rh at 2.83 Å [cuboctahedron]", "Rh2": "4 Au (1 at 2.74, 1 at 2.83 and 2 at 2.87 Å), 6 Mg at 2.75 to 2.89 Å and 2 Rh at 2.83 Å [cuboctahedron]", "Au1": "5 Rh at 2.74 to 2.83 Å, 3 Au (1 at 2.79 and 2 at 2.84 Å) and 4 Mg (2 at 2.80 and 2 at 2.86 Å) [cuboctahedron]", "Au2": "5 Mg (3 at 2.75, 1 at 2.76 and 1 at 2.81 Å), 3 Au (1 at 2.79 and 2 at 2.84 Å) and 4 Rh (2 at 2.87 and 2 at 2.95 Å) [cuboctahedron]"}, "lowest_mixture_of_other_formulas": [{"formula": "Mg2RhAu5", "space_group": "Pbam", "share_of_atoms": 0.423, "formation_energy_eV_per_atom": -0.408, "structure_is_by_analogy": true}, {"formula": "Mg3Rh2Au", "space_group": "Cmmm", "share_of_atoms": 0.415, "formation_energy_eV_per_atom": -0.576, "structure_is_from": "Alexandria"}, {"formula": "MgRh7", "space_group": "Fm-3m", "share_of_atoms": 0.163, "formation_energy_eV_per_atom": -0.15, "structure_is_from": "Alexandria"}], "energy_above_that_mixture_meV_per_atom": 76}, "notes_on_the_results": {"notes": ["No lower state came from starting with parallel or opposed spins."]}, "run_times": {"relaxation_and_ground_state": ["The learned potential PET-MAD, first guess at the structure, which DFT may not use (6 atoms): 18 s on 4 vCPUs (AMD EPYC).", "Our DFT code, r²SCAN single point, 7 runs (6 atoms): from 18 s (384 k-points, light settings) to 44 s (972 k-points) on 4 vCPUs (AMD EPYC), summing to 3.3 min.", "Our DFT code, r²SCAN single point, 4 runs (12 atoms, 192 k-points, spin-polarised, light settings): 11 to 17 s each on 16 vCPUs (AMD EPYC), summing to 60 s.", "Our DFT code, r²SCAN relaxation, 2 runs (6 atoms): 13 s (450 k-points, 5 steps) and 20 s (972 k-points, 4 steps) on 16 vCPUs (AMD EPYC).", "Our DFT code, r²SCAN single point with band energies (6 atoms, 480 k-points, bands at 598 k-points): 20 s on 16 vCPUs (AMD EPYC).", "Our DFT code, r²SCAN single point with density of states (6 atoms, 245 k-points, 1,960-point k-mesh for the density of states): 10 s on 16 vCPUs (AMD EPYC).", "Our DFT code, r²SCAN+SOC single point with density of states (6 atoms, 245 k-points, 1,960-point k-mesh for the density of states): 44 s on 16 vCPUs (AMD EPYC).", "Together these used 59 vCPU-minutes."]}}